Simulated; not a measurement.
{"material": "amorphous Si₇₁B₂₀Al₉ oxynitride with 20% N", "family": "silicate glasses and oxynitrides", "design": {"base": "Si", "second": "Al", "second_percent": 9, "third": "B", "third_percent": 20, "fourth": null, "fourth_percent": 0, "nitrogen": 20}, "nominal_atomic_percent": {"Al": 3.35, "B": 7.45, "N": 12.55, "O": 50.22, "Si": 26.43}, "method": "The learned potential PET-MAD-S 1.6 cooled 6 melts of about 101 atoms (starting temperature 3800 to 4500 K) at 110 to 120 K/ps, with its pressure corrected to DFT's, to 45% of their starting temperature, and then to 300 K in a few ps. r²SCAN+rVV10 then relaxed each glass's atoms and volume at 0 K. Springs kept the hot anions from pairing. So fast a quench leaves more disorder than a real glass has, and the composition may really crystallise or unmix. VASP then calculated the cells in r²SCAN+rVV10 at one k-point, without spin. A cell counts as relaxed if no force is over 0.15 eV/Å. A learned potential proposes how the ions follow a strain or a field, and directions in which it slides are pinned. That can leave one cell's modulus a fifth too high. The moduli are Voigt's averages, an upper bound. Neighbours are counted within 1.32 times the cation's usual distance to its three nearest anions, and their means are over the cations. The mean bond length averages each kind of bond's median. The formation energy is from the elements' crystals and molecules, whose runs had their own cutoff and k-meshes, with no correction. The electrons' responses are plain r²SCAN's. The spectrum is of independent electrons on a finer mesh, with the empty bands raised by HSE06's shift. Tauc's line is fitted where α is 30,000 to 200,000 per cm, and no gap is given where it ends well below the cells' lowest transitions. The index is at 633 nm, from ε∞ in a finite field, with that spectrum's dispersion.", "check_against_measurements": {"summary": "Against measurements on dense films and bulk glasses of oxides and oxynitrides, this method's mean error, and its root-mean-square error in a change, were: density 1% low and 5% (45 cases); Young's modulus 18% low and 21% (29 cases); index 1% high and 3% (34 cases); dielectric constant κ 3% low and 37% (76 cases); Tauc gap 13% low and 23% (31 cases, and 1 with no value). Over amorphous materials of all sorts, they were 1% high and 2% for 50 bond lengths, and 1% high and 13% for 53 coordination numbers. No formation energy or thermal conductivity was compared.", "properties": {"density": {"bar": "met", "least_change_taken_as_resolved": "12%"}, "Young's modulus": {"bar": "missed, with an error in a change of 21% (23% among films), against a bar of 11% and 64% for predicting no change", "least_change_taken_as_resolved": "26%"}, "refractive index": {"bar": "missed, with an error in a change of 4.1% among films, against a bar of 3.5% and 19% for predicting no change", "least_change_taken_as_resolved": "7%"}, "dielectric constant κ": {"bar": "missed, with an error in a change of 37% (45% among films), against a bar of 15% and 90% for predicting no change", "least_change_taken_as_resolved": "45%"}, "Tauc gap": {"bar": "missed, with an error in a change of 23%, against a bar of 9% and 39% for predicting no change", "least_change_taken_as_resolved": "26%"}, "mean bond length": {"bar": "missed, with an error in a change of 2.7% among films, against a bar of 2% and 22% for predicting no change", "least_change_taken_as_resolved": "4%"}, "mean coordination number": {"bar": "missed, with an error in a change of 13% (15% among films), against a bar of 10% and 69% for predicting no change", "least_change_taken_as_resolved": "17%"}}}, "caution": "Some of these results are doubtful; see the notes after them.", "density_g_per_cm3": {"mean": 2.34, "standard_error": 0.043, "cells": 6}, "youngs_modulus_gpa": {"mean": 86.15, "standard_error": 3.45, "cells": 6}, "refractive_index": {"mean": 1.584, "standard_error": 0.014, "cells": 4}, "static_dielectric_constant": {"mean": 4.681, "standard_error": 0.175, "cells": 4}, "tauc_gap_ev": {"mean": 5.762, "standard_error": 0.194, "cells": 4}, "mean_coordination": {"mean": 3.783, "standard_error": 0.01, "cells": 6}, "mean_bond_length_angstrom": {"mean": 1.624, "standard_error": 0.002, "cells": 6}, "formation_energy_ev_per_atom": {"mean": -2.447, "standard_error": 0.009, "cells": 6}, "reuss_lower_bound_on_youngs_modulus_gpa": 80.108, "neighbours": {"Al": {"N": {"number": 1.048, "median_distance_angstrom": 1.889}, "O": {"number": 3.238, "median_distance_angstrom": 1.757}}, "B": {"N": {"number": 1.244, "median_distance_angstrom": 1.44}, "O": {"number": 1.578, "median_distance_angstrom": 1.367}}, "N": {"Al": {"number": 0.289, "median_distance_angstrom": 1.889}, "B": {"number": 0.737, "median_distance_angstrom": 1.44}, "Si": {"number": 1.855, "median_distance_angstrom": 1.72}}, "O": {"Al": {"number": 0.223, "median_distance_angstrom": 1.757}, "B": {"number": 0.233, "median_distance_angstrom": 1.367}, "Si": {"number": 1.63, "median_distance_angstrom": 1.624}}, "Si": {"N": {"number": 0.881, "median_distance_angstrom": 1.72}, "O": {"number": 3.106, "median_distance_angstrom": 1.624}}}, "spectrum": {"note": "Near and below the gap it includes the defect states that so fast a quench leaves.", "photon_energy_ev": [4.8, 5.3, 5.8, 6.3, 6.8, 7.3, 7.8, 8.3, 8.8], "epsilon_2": [0.0, 0.002, 0.02, 0.053, 0.256, 0.355, 0.68, 0.871, 1.107]}, "notes_on_the_results": {"known_limit": "Over the 6 cells of amorphous Si₇₁B₂₀Al₉ oxynitride with 20% N, 8 of the 45 B atoms have only two neighbours. The learned potential's fast quench often leaves such atoms, so boron's coordination here, and the properties that depend on it, needn't be a real glass's.", "remarks": ["HSE06's highest filled and lowest empty levels at Γ, which may be a defect's, lie 5.34, 5.23, 5.33, 5.60 eV apart in the cells. It puts the six levels on each side of the gap 1.01 eV further apart, on average, than r²SCAN does.", "Tauc's line is fitted to the cells' mean r²SCAN spectrum of independent electrons, raised by that much, where α is 30,000 to 200,000 cm⁻¹. α first reaches 10,000 cm⁻¹ at 6.45 eV and 100,000 cm⁻¹ at 7.45 eV.", "The cells' own indices are 1.558, 1.606, 1.609, 1.562, and those cells' mean density is 2.373 g/cm³."]}, "run_times": ["melt and quench on the learned potential PET-MAD-S 1.6 (with VASP's single points, to correct its pressure), 6 runs (97 to 102 atoms): 5,637 to 6,289 s each on 4 vCPUs (AMD EPYC).", "r²SCAN+rVV10 relaxation in VASP, 6 runs (97 to 102 atoms): 391 to 486 s each on 16 vCPUs (AMD EPYC, Intel Xeon).", "r²SCAN response to a field in VASP, 4 runs (97 to 102 atoms): 910 to 1,574 s each on 16 vCPUs (AMD EPYC, Intel Xeon).", "r²SCAN+rVV10 force constants in VASP, 4 runs (97 to 102 atoms): 367 to 844 s each on 16 vCPUs (AMD EPYC, Intel Xeon).", "r²SCAN+rVV10 elastic constants in VASP, 6 runs (97 to 102 atoms): 549 to 1,140 s each on 16 vCPUs (AMD EPYC, Intel Xeon).", "HSE06 levels in VASP, 4 runs (97 to 102 atoms): 89 to 157 s each on 16 vCPUs (AMD EPYC, Intel Xeon).", "r²SCAN optical spectrum in VASP, 4 runs (97 to 102 atoms): 357 to 604 s each on 16 vCPUs (AMD EPYC, Intel Xeon).", "r²SCAN response to a field in VASP (again, by damped steps, as the Born charges had missed their sum rule), 2 runs (97 to 102 atoms): 844 to 2,938 s each on 16 vCPUs (AMD EPYC, Intel Xeon)."]}